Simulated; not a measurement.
{"series": "Loss of NEt2 from M(NMe2)3(NEt2) as a radical, in the gas", "what_changes": "the central atom, M", "about": "These values are gathered from the members' own records, and the series may have further members that aren't given here. A pair of members is compared in the methods that have both. The methods disagree on it if two put it in opposite orders, each by more than any stated margin, and it's otherwise too close to tell if one is within that margin. Signs are counted likewise. A percentage is null where the mean size is within the margin. Agreement between methods doesn't show that they're right.", "quantities": [{"quantity": "the reaction's enthalpy at 298 K, in kJ/mol", "methods_and_checks": [{"for": ["Ti(NMe2)3(NEt2)", "Zr(NMe2)3(NEt2)", "Hf(NMe2)3(NEt2)"], "about": "Single points, in Gaussian bases, on PBE0-D3(BJ) structures, with shared vibrational and spin–orbit terms. CCSD(T) is in a triple-zeta basis, with MP2's correction to quadruple zeta. A member may never have been made. The check that follows covers only the members that are marked as within it. On 30 measured transition metals' bond enthalpies (nearly all to F, Cl or methyl, and none of them to Zr or Hf), ωB97M-V is off by a mean of 18 kJ/mol (4.8%), and passes the marks that were set beforehand."}, {"for": ["Si(NMe2)3(NEt2)"], "about": "Single points, in Gaussian bases, on PBE0-D3(BJ) structures, with shared vibrational and spin–orbit terms. CCSD(T) is in a triple-zeta basis, with MP2's correction to quadruple zeta. A member may never have been made. The check that follows covers only the members that are marked as within it. On 36 measured main-group bond enthalpies (nearly all to H, halogens or alkyls, and none of them to Ga or In), ωB97M-V is off by a mean of 10 kJ/mol (3.1%), and passes the marks that were set beforehand."}], "members": [{"member": "Ti(NMe2)3(NEt2)", "note": "ωB97M-V's reaction energy is 36 kJ/mol below CCSD(T)'s 360 (both electronic), so the main value is unsure.", "ωB97M-V": 312.2, "PBE0-D3(BJ)": 311.5, "r²SCAN-D4": 317.6, "ωB97M(2)": 338.6, "CCSD(T)": 348.6}, {"member": "Zr(NMe2)3(NEt2)", "ωB97M-V": 369.6, "PBE0-D3(BJ)": 351.0, "r²SCAN-D4": 339.6, "ωB97M(2)": 372.4, "CCSD(T)": 373.5}, {"member": "Hf(NMe2)3(NEt2)", "ωB97M-V": 395.3, "PBE0-D3(BJ)": 373.2, "r²SCAN-D4": 361.4, "ωB97M(2)": 399.5, "CCSD(T)": 398.6}, {"member": "Si(NMe2)3(NEt2)", "ωB97M-V": 418.6, "PBE0-D3(BJ)": 385.6, "r²SCAN-D4": 367.1, "ωB97M(2)": 416.0, "CCSD(T)": 414.2}], "agreement": {"margin": 4.0, "all methods": {"on_each_member's_sign": {"agree": 4, "disagree": 0}, "on_each_pair's_order": {"agree": 6, "disagree": 0}}, "PBE0-D3(BJ) against ωB97M-V": {"on_each_member's_sign": {"agree": 4, "disagree": 0}, "on_each_pair's_order": {"agree": 6, "disagree": 0}, "mean_difference": -18.6, "mean_absolute_difference_as_percent_of_the_mean_size": 5.0, "mean_absolute_difference_in_changes_between_members_as_percent_of_their_mean_size": 29.1}, "r²SCAN-D4 against ωB97M-V": {"on_each_member's_sign": {"agree": 4, "disagree": 0}, "on_each_pair's_order": {"agree": 6, "disagree": 0}, "mean_difference": -27.5, "mean_absolute_difference_as_percent_of_the_mean_size": 8.1, "mean_absolute_difference_in_changes_between_members_as_percent_of_their_mean_size": 50.6}, "ωB97M(2) against ωB97M-V": {"on_each_member's_sign": {"agree": 4, "disagree": 0}, "on_each_pair's_order": {"agree": 6, "disagree": 0}, "mean_difference": 7.7, "mean_absolute_difference_as_percent_of_the_mean_size": 2.4, "mean_absolute_difference_in_changes_between_members_as_percent_of_their_mean_size": 25.6}, "CCSD(T) against ωB97M-V": {"on_each_member's_sign": {"agree": 4, "disagree": 0}, "on_each_pair's_order": {"agree": 6, "disagree": 0}, "mean_difference": 9.8, "mean_absolute_difference_as_percent_of_the_mean_size": 3.2, "mean_absolute_difference_in_changes_between_members_as_percent_of_their_mean_size": 35.7}}}, {"quantity": "the length of the bond that breaks, in Å", "methods_and_checks": ["Relaxed in PBE0-D3(BJ), in the DFT code. On 33 measured gas-phase bond lengths, PBE0-D3(BJ) is off by a mean of 0.009 Å (0.5%), and passes the marks that were set beforehand."], "members": [{"member": "Ti(NMe2)3(NEt2)", "PBE0-D3(BJ)": 1.9}, {"member": "Zr(NMe2)3(NEt2)", "PBE0-D3(BJ)": 2.051}, {"member": "Hf(NMe2)3(NEt2)", "PBE0-D3(BJ)": 2.038}, {"member": "Si(NMe2)3(NEt2)", "PBE0-D3(BJ)": 1.725}]}]}